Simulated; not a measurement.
{"formula": "RbPSe6", "space_group": "Pca2_1", "property": "relaxed structure and ground state", "method": {"name": "LDA", "program": "dft", "in_general": "The crystal is relaxed with density functional theory in a plane-wave PAW code, using LDA, the local density approximation, with spin. DFT starts from a learned potential's guess (PET-MAD or PET-OMat) where that lies near the starting structure, and from the starting structure too where the guess goes far. A few collinear magnetic orders are tried wherever a moment survives, and the relaxation keeps the starting symmetry unless such an order lowers it. All this is at 0 K, for perfectly ordered crystals, without zero-point energy, spin–orbit coupling, a Hubbard U or long-range dispersion forces.", "caveats": ["Its PAW files were made for PBE, and in tests two programs' LDA formation energies typically differed by 0.01 eV per atom, and by 0.02 in oxides."]}, "structure": {"cell": {"a": 11.529, "b": 6.631, "c": 10.955}, "sites": [["Rb", "4a", 0.1313, 0.1819, 0], ["P", "4a", 0.1697, 0.7641, 0.307], ["Se", "4a", 0.0858, 0.6648, 0.1269], ["Se", "4a", 0.1059, 0.2623, 0.6889], ["Se", "4a", 0.1265, 0.0803, 0.3396], ["Se", "4a", 0.1289, 0.9293, 0.6016], ["Se", "4a", 0.1358, 0.5524, 0.4549], ["Se", "4a", 0.1376, 0.733, 0.7847]], "relaxed_in": "LDA", "starting_structure": "a measured one from the Crystallography Open Database", "before_relaxation": {"space_group": "Pca2_1", "cell": {"a": 11.776, "b": 6.858, "c": 11.46}, "sites": [["Rb", "4a", 0.1322, 0.19, 0], ["P", "4a", 0.166, 0.7753, 0.3067], ["Se", "4a", 0.0851, 0.679, 0.1334], ["Se", "4a", 0.103, 0.256, 0.6888], ["Se", "4a", 0.126, 0.0779, 0.3351], ["Se", "4a", 0.1291, 0.9362, 0.6114], ["Se", "4a", 0.1344, 0.5654, 0.4426], ["Se", "4a", 0.1461, 0.7378, 0.7781]]}}, "values": {"volume_Å3_per_atom": 26.17, "density_g_per_cm3": 4.68, "formation_energy_eV_per_atom": -0.33, "band_gap_eV": 1.58, "least_direct_gap_eV": 1.66, "magnetic_order": "none"}, "measured": ["Measured at an unlisted temperature: a = 11.776 Å, b = 6.858 Å and c = 11.460 Å (Chung et al., Inorganic Chemistry, 2004; COD 4310931). The relaxed volume is 9.5% smaller. In the measured cell, the relaxed fractional coordinates put every atom within 0.16 Å of its measured place."], "notes_on_the_results": {"notes": ["Relaxed RbPSe₆: space group Pca2_1, 32 atoms in the primitive cell, 26.17 Å³ per atom, 4.68 g/cm³", "Neighbours: Rb has 12 Se at 3.28 to 3.87 Å [2 more Se at 4.35 to 4.43 Å]. P has 4 Se (2 at 2.18, 1 at 2.25 and 1 at 2.29 Å). Se1 has 1 P at 2.29 Å, 1 Se at 2.36 Å (P–Se–Se 95°) and 2 Rb at 3.53 and 3.74 Å. Se2 and Se4 have 2 Se at 2.36 to 2.42 Å (100° apart) and 2 Rb at 3.28 to 3.71 Å. Se3 has 1 P at 2.18 Å and 3 Rb (1 at 3.37, 1 at 3.78 and 1 at 3.87 Å). Se5 has 1 P at 2.18 Å and 2 Rb at 3.58 and 3.67 Å. Se6 has 1 P at 2.25 Å, 1 Se at 2.39 Å (P–Se–Se 95°) and 1 Rb at 3.80 Å. The shortest Rb–P distance is 4.08 Å.", "Formation energy: −0.330 eV per atom, from bcc Rb (space group Im-3m), black P (space group Cmce; measured enthalpies usually start from red P or else from white P, which lies higher) and trigonal Se (space group P3_121).", "Magnetism: no moments survive from a start with parallel spins.", "Band gap (LDA): 1.58 eV, indirect, from a point near k = (0.5, 0.07, 0.44) to a point near k = (0.29, 0.23, 0). The least direct gap is 1.66 eV, at a point near k = (0.33, 0.13, 0.11). Here k is in the reciprocal axes of the conventional cell."]}, "run_times": {"this_calculation": ["The learned potential PET-MAD, first guess at the structure, which DFT may not use (32 atoms): 13 s on 4 vCPUs (AMD EPYC).", "LDA single point, 2 runs (32 atoms): 54 s (54 k-points) and 55 s (12 k-points, spin-polarised) on 4 vCPUs (AMD EPYC).", "LDA relaxation (32 atoms, 12 k-points, 12 steps): 81 s on 16 vCPUs (AMD EPYC).", "LDA single point with band energies, 4 runs (32 atoms, 12 k-points): from 24 s (bands at 19 k-points) to 37 s (bands at 41 k-points) on 16 vCPUs (AMD EPYC), summing to 2.1 min.", "Together these used 64 vCPU-minutes."]}}